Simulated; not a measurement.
{"formula": "Cd3O2Cl2", "space_group": "P2_1/c", "property": "orbital make-up of the electronic states", "method": {"name": "r²SCAN, with Löwdin's projections of the states", "program": "our DFT code", "known_error": "In our tests on 61 crystals, our DFT code and VASP agreed within 0.05 eV on a centre and 1 point on a share nine times in ten, but another choice of orbitals often changes a share by 10 to 60% of itself, and typically moves a centre by 0.1 eV, or by 0.3 for an early metal's d and 0.7 for a metal's p."}, "notes": ["Our DFT code projects the states on free atoms' orbitals, made orthogonal by Löwdin's method, and our own script averages over energy, so counts and shares are approximate.", "A shell's centre is the mean energy of the middle 80% of its filled states, over all its element's atoms, and its marks are the means around their 10% and 90% points. Its count includes its share of the bonds, so a formally empty shell has one too.", "What a shell has below the lowest energy that is counted, as in the 2s bands of N, O and F, is left out, so its count can be short.", "In our tests against measurement (in arXiv:1505.05245 and arXiv:2007.11150), r²SCAN put the d states of Zn and Cd 1.6 to 3.2 eV too high.", "Energies are from the valence-band top, and states are counted down to −12 eV, or −17 for Cd 4d. A shell may have gaps between its marks, so its centre is a mean and needn't be a level. Weight in a distant band can pull a mark far out, and the centre too.", "The shares of the highest filled and the lowest empty state are means over any states that are degenerate with them. Those within 0.3 eV can differ, since a flatter band nearby can outweigh that state.", "The remaining notes are on the crystal's structure and ground state.", "The gap of an oxide of Zn, Cd, In or tetravalent Sn in r²SCAN is often half the real one."], "caution": "Some of these results are doubtful; see the notes after them.", "values": {"filled_shells": {"Cd 4d": {"electrons_per_atom": 9.9, "centre_eV": -6.58, "lower_mark_eV": -7.1, "upper_mark_eV": -5.4}, "O 2p": {"electrons_per_atom": 5.3, "centre_eV": -1.71, "lower_mark_eV": -5.5, "upper_mark_eV": -0.4}, "Cl 3p": {"electrons_per_atom": 5.7, "centre_eV": -2.3, "lower_mark_eV": -4.1, "upper_mark_eV": -0.8}}, "shares_within_0.3_eV_of_the_valence_band_top_percent": {"O 2p": 66, "Cl 3p": 18, "Cd 4d": 12, "the rest": 4}, "shares_within_0.3_eV_of_the_conduction_band_bottom_percent": {"O 2p": 3, "Cl 3p": 3, "Cd 4d": 1, "the rest": 93}, "shares_of_the_highest_filled_state_percent": {"O 2p": 70, "Cl 3p": 14, "Cd 4d": 12, "the rest": 3}, "shares_of_the_lowest_empty_state_percent": {"Cd 4d": 1, "Cl 3p": 1, "the rest": 98}}, "structure": {"cell": {"a": 6.403, "b": 6.725, "c": 6.69, "beta": 115.81}, "sites": [["Cd", "2a", 0, 0, 0], ["Cd", "4e", 0.4126, 0.1281, 0.7718], ["O", "4e", 0.3324, 0.1132, 0.0636], ["Cl", "4e", 0.1923, 0.6346, 0.9332]], "relaxed_in": "r²SCAN", "starting_structure": "a calculated one from the Materials Project"}, "ground_state": {"method": "r²SCAN", "program": "our DFT code", "energy_above_hull_meV_per_atom": 0, "magnetic_order": "none"}, "notes_on_the_results": {"notes": ["The rest of the states lies in shells that aren't named, such as most elements' outer s, or in no orbital, as between the atoms. At the conduction-band bottom it is so large that the named shells are a poor description. Most metals' empty p shells aren't projected on, so their neighbours' counts and shares take in part of that weight."]}, "run_times": {"this_property": ["Our DFT code, r²SCAN single point with density of states (14 atoms, 80 k-points, 810-point k-mesh for the density of states): 30 s on 16 vCPUs (AMD EPYC)."]}}